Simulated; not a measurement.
{"formula": "Ca3V2O7", "space_group": "Cm", "property": "surface energy and band edges", "of": {"face": "(1 1 0)", "terminations": ["O (out of CaO), with Ca (out of CaO) at 0.80 Å and O at 1.01 Å beneath it as cut", "O (out of CaO), with Ca (out of CaO) at 0.81 Å and O at 1.01 Å beneath it as cut"]}, "method": {"name": "r²SCAN+U (U = 1 eV on V) on a slab", "program": "dft"}, "notes": ["The cut isn't flat, but goes round some atoms.", "The slab's two sides differ, so its energy and stress are their means, and any pair of numbers is in the order of the terminations.", "In the slab, the orbitals that have a U started from the crystal's own filling. The free atoms were slightly shaken. The outer ions' other fillings weren't searched, and one may lie lower.", "The slab is bare and stoichiometric. A learned potential (PET-OMat) chose its cut and starting positions, from which r²SCAN+U relaxed it, with its middle held.", "The remaining notes are on the crystal's structure and ground state.", "r²SCAN+U can choose the wrong magnetic order, or give one to a crystal that really has none.", "A U can give moments to a compound with one d electron that really has none, as it does the metal SrVO₃, and VO₂, whose ions really pair.", "With a U, an order of the d orbitals can distort a crystal far more than it really does."], "caution": "Some of these results are doubtful; see the notes after them.", "structure": {"cell": {"a": 5.411, "b": 18.912, "c": 5.417, "beta": 90.22}, "sites": [["Ca", "2a", 0, 0, 0], ["Ca", "2a", 0.4849, 0, 0.5], ["Ca", "4b", 0.0009, 0.1842, 0.9362], ["Ca", "4b", 0.4817, 0.1842, 0.437], ["V", "4b", 0.4898, 0.4004, 0.4639], ["V", "4b", 0.4927, 0.0995, 0.9646], ["O", "2a", 0.5592, 0, 0.9599], ["O", "2a", 0.9251, 0, 0.4533], ["O", "4b", 0.0533, 0.1968, 0.4838], ["O", "4b", 0.2111, 0.389, 0.6862], ["O", "4b", 0.2122, 0.0846, 0.7478], ["O", "4b", 0.272, 0.085, 0.2475], ["O", "4b", 0.2737, 0.3897, 0.186], ["O", "4b", 0.4317, 0.1967, 0.978]], "relaxed_in": "r²SCAN+U (U = 1 eV on V)", "starting_structure": "a calculated one from the Materials Project", "slab": {"atoms": 96, "thickness_A": 10.4, "surface_cell": {"a": 9.84, "b": 10.83, "gamma": 90.1}}}, "values": {"mean_surface_energy_J_per_m2": null, "ionisation_energy_eV": null, "electron_affinity_eV": null}, "ground_state": {"method": "r²SCAN+U", "program": "dft", "energy_above_hull_meV_per_atom": 13, "magnetic_order": "antiferromagnetic"}, "notes_on_the_results": {"notes": ["The slab, or the cell that it's set against, may not have kept the crystal's state of spins and orbitals. So its figures are unreliable, and none is given as a value.", "The cut breaks 15.0 Ca–O (2.29 to 2.51 Å) and 7.5 V–O (1.94 to 1.95 Å) bonds per nm², besides 7.5 Ca–O (3.12 Å) contacts, for the two new faces together.", "The remaining notes are on the crystal's structure and ground state.", "The crystal's structure is within 0.1 Å of space group Cmc2_1.", "The crystal's relaxation began in space group Cmc2_1 with 24 atoms in the primitive cell, and didn't keep that symmetry."], "on_the_method": {"known_error": "None applies, since it gives no value."}}, "run_times": {"this_property": ["The learned potential PET-OMat, first guess at the structure, which DFT may not use (48 atoms): 9 s on 4 vCPUs (Intel Xeon).", "The learned potential PET-OMat, screening and relaxations of candidate slabs, 4 runs: from 2.1 min (at most 96 atoms, 1 face) to 5.7 min (at most 200 atoms, 6 faces) on 16 vCPUs (Intel Xeon), summing to 13 min.", "r²SCAN+U relaxation in a fixed cell, 6 runs (spin-polarised): from 7.5 min (48 atoms, 63 k-points, 9 steps) to 19 min (96 atoms, 9 k-points, cell with vacuum, 10 steps) on 16 vCPUs (AMD EPYC), summing to 79 min.", "r²SCAN+U single point, 10 runs (spin-polarised): from 67 s (48 atoms, 63 k-points) to 23 min (144 atoms, 9 k-points, cell with vacuum) on 16 vCPUs (AMD EPYC), summing to 72 min.", "r²SCAN+U single point, 2 runs (144 atoms, 30 k-points, spin-polarised, cell with vacuum): 17 to 45 min each on 32 vCPUs (AMD EPYC).", "r²SCAN+U single point with band energies, 2 runs (48 atoms, bands at 1 k-point, spin-polarised): 25 s (18 k-points) and 38 s (40 k-points) on 16 vCPUs (AMD EPYC).", "HSE06 single point (48 atoms, 18 k-points, spin-polarised): 84 s on 32 vCPUs (AMD EPYC).", "Together these used 78 vCPU-hours.", "These runs were for 4 cuts of its faces together."]}}